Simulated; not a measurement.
{"formula": "Ba4Ag5Au2", "space_group": "P2/m", "property": "optical response and colour of a metal", "method": {"name": "r²SCAN", "program": "dft", "known_error": "In our tests on 21 metals, its reflectance near 633 nm missed the measured one by 4 percentage points in the median, but by 19 to 28 in copper, TiN and AuAl₂, and in an earlier test by 38 in VN."}, "notes": ["The spectrum is that of independent particles, without local fields or spin–orbit coupling. The free electrons' damping isn't calculated, but taken as 0.1 eV. The transitions between bands are smeared by 0.1 eV, and their lifetimes, which would smooth peaks and dips, are left out.", "A reflectance is a flat surface's at normal incidence, and the colour is that of its mirror reflection in daylight. They and ε are means over polarisations. The film is free-standing and has that mean ε, and the sunlight is AM1.5G. The sphere is far smaller than the wavelength, and a value for a range is a mean over photon energy.", "r²SCAN puts the filled d bands of Ag too high, so any transitions from them begin too low, in a true metal by some tenths of an eV.", "The lowest plasmon is taken as the first energy at which ε₁ rises through zero with an ε₂ under 2, or under 5 if that zero is sharp. The strongest peak of energy loss can lie far higher. Over 8 eV ε₁ often grazes zero, so the plasmon can be many eV wide, and another zero could have counted. Its energy hasn't been tested against measurement."], "structure": {"cell": {"a": 8.02, "b": 4.454, "c": 9.452, "beta": 92.87}, "sites": [["Ba", "2m", 0.2495, 0, 0.3728], ["Ba", "2m", 0.2704, 0, 0.8586], ["Ag", "1b", 0, 0.5, 0], ["Ag", "2n", 0.0787, 0.5, 0.6339], ["Ag", "2n", 0.3761, 0.5, 0.1112], ["Au", "2n", 0.4272, 0.5, 0.6324]], "relaxed_in": "r²SCAN", "starting_structure": "a calculated one from the Alexandria database"}, "values": {"unscreened_plasma_energy_of_free_electrons_eV": 2.43, "least_unscreened_plasma_energy_over_polarisations_eV": 2.08, "polarisation_of_plasmon_and_onset": "in the direction in which the crystal conducts best", "lowest_plasmon_eV": 8.33, "interband_onset_eV": null, "reflectance_percent": {"450 nm": 45, "550 nm": 52, "633 nm": 53, "650 nm": 53}, "permittivity_at_633_nm": {"ε1": -4.9, "ε2": 12}, "interband_ε2": {"0.5 eV": 64, "0.75 eV": 35, "1 eV": 21, "1.25 eV": 22, "1.5 eV": 19, "2 eV": 11, "3 eV": 5.5, "5 eV": 4.0}, "plasmonic_quality_−ε1/ε2_at_633_nm": 0.41, "colour_CIELAB": {"L*": 77, "a*": -1, "b*": 6, "C*": 6}, "sunlight_absorbed_by_an_opaque_piece_percent": 45, "daylight_through_a_10_nm_film_percent": 41, "width_of_hyperbolic_range_eV": 0.0, "absorption_of_a_small_sphere_in_water_um2_per_um3": {"400 to 700 nm": 31, "700 to 1350 nm": 8.3}, "mean_interband_ε2_from_800_to_2500_nm": 29}, "ground_state": {"method": "r²SCAN", "program": "dft", "energy_above_hull_meV_per_atom": 67, "magnetic_order": "none"}, "notes_on_the_results": {"notes": ["The free electrons' plasma energy is 2.43 eV (2.9 along b, 2.2 at 45° from a and 2.1 at 42° from c). The plasmon is given for light polarised in the direction in which the crystal conducts best. That polarisation's ε₁ first rises through zero at 1.82 eV, but with an ε₂ of 8.0 that is too damped to count as a plasmon. The lowest zero that is sharp, or has little loss, is the plasmon at 8.33 eV.", "Up to 8 eV, the mean ε₂ of the transitions between bands has a local peak of 4.5 at 5.6 eV. For light polarised in the direction in which the crystal conducts best, the ε₂ of the transitions between bands is already over 1 at 0.3 eV, the lowest energy that is looked at, so no onset is given. A clear window, in which it stays under 1 just above the plasmon, is looked for only where the plasmon lies under 5 eV.", "At 633 nm, by axis, ε is −9.4 + 13i at 46° from a, −5.7 + 16i at 43° from c and 0.39 + 7.4i along b. Depending on the polarisation, the reflectance runs from 36 to 65%, a contrast of 29 points.", "Between 0.5 and 5 eV, a small sphere of it in water absorbs with its most prominent peak at 3.76 eV, where its cross-section for each volume is 68 μm² per μm³ and ε is −1.7 + 3.9i for the polarisation that absorbs most. The sphere's plasmon needs ε₁ near −3.5 and a small ε₂.", "From 1.83 eV to 4.44 eV, ε₁ is negative for one polarisation and positive for another, and that is the widest of several such stretches. But to count as hyperbolic it has to be larger in size than ε₂ in both, and no such range is 0.05 eV wide. Within that stretch it comes nearest at 2.76 eV, where ε is −4.4 + 5.8i along a and 2.8 + 5.6i along b."]}, "run_times": {"this_property": ["r²SCAN single point with independent-particle optics (11 atoms, 192 k-points, 96-point k-mesh for the optics, 199 bands, k·p interpolation between the k-points): 57 s on 16 vCPUs (AMD EPYC)."]}}